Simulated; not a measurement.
{"formula": "YBiO4", "space_group": "P2_1/c", "property": "effective masses", "method": {"name": "r²SCAN without spin–orbit coupling or phonons, as the bare bands' conductivity masses, averaged over each edge's carriers at 300 K", "program": "The DFT code and BoltzTraP2 26.3.1", "known_error": "We have no test on bands as narrow as its holes', whose masses depend strongly on the functional, and whose real carriers often hop as small polarons, while in our tests the electrons' masses of 12 semiconductors were 8% off HSE06's."}, "notes": ["A carrier's mass is the harmonic mean over directions.", "The distance to the next band is the least at one k-point, among the states within 0.1 eV of the edge.", "Spin–orbit coupling on its heavy atoms can change the masses markedly.", "Coordinates of k are in the reciprocal axes of the conventional cell.", "The remaining notes are on the crystal's structure and ground state.", "The gap in r²SCAN is typically 20 to 30% too narrow, by our tests."], "structure": {"cell": {"a": 7.716, "b": 5.446, "c": 7.712, "beta": 96.36}, "sites": [["Y", "4e", 0.1343, 0.2315, 0.3858], ["Bi", "4e", 0.3389, 0.7275, 0.1795], ["O", "4e", 0.1085, 0.5074, 0.1663], ["O", "4e", 0.1623, 0.0037, 0.112], ["O", "4e", 0.3296, 0.5941, 0.9249], ["O", "4e", 0.419, 0.0986, 0.8215]], "relaxed_in": "r²SCAN", "starting_structure": "a calculated one from the Alexandria database"}, "values": {"electron_mass_mₑ": 0.47, "electron_masses_by_direction_mₑ": {"at 9° from [101]": 0.44, "along b": 0.45, "at 9° from [10−1]": 0.53}, "electron_density_of_states_mass_mₑ": 0.45, "effective_density_of_conduction_states_at_300_K_per_cm3": 7.5e+18, "conduction_bottom_at": "Γ", "distance_to_the_next_conduction_band_eV": 1.25, "hole_mass_mₑ": 5.1, "hole_masses_by_direction_mₑ": {"along b": 2.5, "at 8° from the normal to the ab plane": 7.3, "at 8° from a": 16}, "hole_density_of_states_mass_mₑ": 7.6, "effective_density_of_valence_states_at_300_K_per_cm3": 5.2e+20, "valence_top_at": "near k = (0.33, 0, 0.25)", "distance_to_the_next_valence_band_eV": 0.0}, "ground_state": {"method": "r²SCAN", "program": "dft", "energy_above_hull_meV_per_atom": 0, "magnetic_order": "none"}, "run_times": {"this_property": ["r²SCAN single point with band energies, 5 runs (24 atoms, 32 k-points): from 11 s (bands at 52 k-points) to 28 s (bands at 259 k-points) on 16 vCPUs (AMD EPYC), summing to 1.8 min.", "r²SCAN single point with band energies (24 atoms, 32 k-points, bands at 1 k-point): 14 s on 4 vCPUs (AMD EPYC).", "BoltzTraP2, band interpolation and Boltzmann transport (24 atoms, 10 bands, 535 irreducible k-points): 9 s on 4 vCPUs (AMD EPYC).", "Together these used 31 vCPU-minutes."]}}